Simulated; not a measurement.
{"formula": "PtZn2Al6", "space_group": "Immm", "property": "relaxed structure and formation energy", "method": {"name": "r²SCAN", "program": "dft", "known_error": "On alloys and other crystals with few anions or none in our tests, it missed measured formation enthalpies by 0.05 eV per atom and volumes by 1.5% on average. Its competing phases and elements may have used any of our builds. Put on one zero, their energies agreed within 0.13 meV per atom in nine of ten, but about one magnetic run in fifty ended in another state."}, "notes": ["A learned potential took the relaxation's first steps, and DFT finished it. No distortion of lower symmetry was looked for, except any that an order of spins or orbitals brings, so the crystal may be unstable against one.", "The values with spin–orbit coupling rest on a further run, with no atom moved. All the others leave it out.", "The hull is built from a list of measured and predicted phases of these elements, in the same method. Most of those were relaxed by a learned potential and then loosely by DFT, which in a few left the potential's cell as it was.", "In our tests the cohesive energies of 22 transition metals missed by 0.4 eV per atom on average, and a compound carries its elements' errors in proportion.", "The states at the Fermi level are averaged over about 0.1 eV.", "A label such as Al1 counts that element's sites, in the structure's order.", "The formation energy is relative to fcc Pt, hcp Zn and fcc Al.", "Our list of phases has no other structure of this formula, so none was compared."], "values": {"formation_energy_eV_per_atom": -0.35, "energy_above_hull_meV_per_atom": 0, "cohesive_energy_eV_per_atom": 3.7, "band_gap_eV": 0.0, "states_at_fermi_level_per_eV_per_atom": 0.26, "unenhanced_sommerfeld_coefficient_mJ_per_K2_per_mol_of_atoms": 0.6, "density_g_per_cm3": 5.25, "volume_Å3_per_atom": 17.13, "magnetic_order": "none", "formation_energy_with_spin_orbit_eV_per_atom": -0.349, "band_gap_with_spin_orbit_eV": 0.0, "states_at_fermi_level_with_spin_orbit_per_eV_per_atom": 0.25, "dimensions_of_bonding": 3, "is_polar": false, "nearest_neighbours_Å": {"Pt–Al": 2.53, "Zn–Al": 2.56}, "neighbours": {"Pt": "8 Al (4 at 2.53 and 4 at 2.55 Å) [cube]", "Zn": "8 Al (6 at 2.56 and 2 at 2.57 Å) [cube]", "Al1": "2 Pt at 2.55 Å, 2 Zn at 2.57 Å and 6 Al (5 at 2.93 and 1 at 2.98 Å)", "Al2": "1 Pt at 2.53 Å, 3 Zn at 2.56 Å and 6 Al at 2.93 to 2.98 Å"}, "lowest_mixture_of_other_formulas": [{"formula": "PtZnAl4", "space_group": "I4_1/amd", "share_of_atoms": 0.667, "formation_energy_eV_per_atom": -0.518, "structure_is_from": "Alexandria"}, {"formula": "Al", "share_of_atoms": 0.222}, {"formula": "Zn", "share_of_atoms": 0.111}], "energy_above_that_mixture_meV_per_atom": -5}, "structure": {"cell": {"a": 4.166, "b": 5.91, "c": 12.523}, "sites": [["Pt", "2a", 0, 0, 0], ["Zn", "4i", 0, 0, 0.3324], ["Al", "4h", 0, 0.2524, 0.5], ["Al", "8l", 0, 0.2485, 0.1646]], "relaxed_in": "r²SCAN", "before_relaxation": {"source": "a guess, made by putting other elements into another crystal's structure, and relaxing or resizing it with learned potentials", "space_group": "Immm", "cell": {"a": 4.183, "b": 5.908, "c": 12.517}, "sites": [["Pt", "2a", 0, 0, 0], ["Zn", "4i", 0, 0, 0.3317], ["Al", "4h", 0, 0.2541, 0.5], ["Al", "8l", 0, 0.2494, 0.1643]]}}, "notes_on_the_results": {"notes": ["The relaxed crystal is itself among the listed phases, one built by analogy with a form of PtAu₂Al₆.", "No lower state came from starting with parallel spins."]}, "run_times": {"relaxation_and_ground_state": ["The learned potential PET-MAD, first guess at the structure, which DFT may not use (9 atoms): 18 s on 4 vCPUs (AMD EPYC).", "r²SCAN single point, 5 runs (9 atoms): from 7 s (192 k-points, light settings) to 12 s (192 k-points, spin-polarised, light settings) on 4 vCPUs (AMD EPYC), summing to 49 s.", "r²SCAN relaxation (9 atoms, 243 k-points, 5 steps): 8 s on 16 vCPUs (AMD EPYC).", "r²SCAN single point with band energies (9 atoms, 320 k-points, bands at 249 k-points): 7 s on 16 vCPUs (AMD EPYC).", "r²SCAN single point with density of states (9 atoms, 135 k-points, 1,080-point k-mesh for the density of states): 6 s on 16 vCPUs (AMD EPYC).", "r²SCAN+SOC single point with density of states (9 atoms, 135 k-points, 1,080-point k-mesh for the density of states): 15 s on 16 vCPUs (AMD EPYC).", "Together these used 14 vCPU-minutes."]}}